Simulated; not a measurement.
{"formula": "Sr4Au", "space_group": "Pm-3m", "property": "orbital make-up of the electronic states", "method": {"name": "r²SCAN, with Löwdin's projections of the states", "program": "our DFT code", "known_error": "In our tests on 61 crystals, our DFT code and VASP agreed within 0.05 eV on a centre and 1 point on a share nine times in ten, but another choice of orbitals often changes a share by 10 to 60% of itself, and typically moves a centre by 0.1 eV, or by 0.3 for an early metal's d and 0.7 for a metal's p."}, "notes": ["Our DFT code projects the states on free atoms' orbitals, made orthogonal by Löwdin's method, and our own script averages over energy, so counts and shares are approximate.", "A shell's centre is the mean energy of the middle 80% of its filled states, over all its element's atoms, and its marks are the means around their 10% and 90% points. Its count includes its share of the bonds, so a formally empty shell has one too.", "Energies are from the Fermi level, and states are counted down to −12 eV. A shell may have gaps between its marks, so its centre is a mean and needn't be a level. Weight in a distant band can pull a mark far out, and the centre too.", "Densities of states are of both spins, and are converged to about 5%, except beside narrow peaks and in dips. Those at the Fermi level are averaged over about 0.1 eV, so beside a steep edge they take in its tail.", "The rest of the states lies in shells that aren't named, such as most elements' outer s, or in no orbital, as between the atoms. Most metals' empty p shells aren't projected on, so their neighbours' counts and shares take in part of that weight.", "The empty d shell of Sr is projected on for the shares, and not for the counts.", "The d shell of Sr is wide enough to take in part of the neighbours' states, so its weight at the Fermi level can be too high.", "These states are calculated without spin–orbit coupling, which would split Au 5d."], "structure": {"cell": {"a": 6.208}, "sites": [["Sr", "1a", 0, 0, 0], ["Sr", "3c", 0, 0.5, 0.5], ["Au", "1b", 0.5, 0.5, 0.5]], "relaxed_in": "r²SCAN", "starting_structure": "a calculated one from the Alexandria database"}, "values": {"filled_shells": {"Au 5d": {"electrons_per_atom": 9.9, "centre_eV": -5.08, "lower_mark_eV": -5.2, "upper_mark_eV": -5.0}}, "states_at_the_fermi_level_per_eV_per_atom": 0.71, "mean_states_per_eV_per_atom_in_ranges_from_the_fermi_level": {"−1.5 to 0 eV": 0.64, "−0.3 to 0 eV": 0.56, "0 to 0.3 eV": 1.23, "0 to 1.5 eV": 1.43}, "shares_at_the_fermi_level_percent": {"Sr 4d": 71, "Au 5d": 1, "the rest": 28}, "states_at_the_fermi_level_per_eV_per_atom_of_its_element": {"Sr 4d": 0.64, "Au 5d": 0.028}}, "ground_state": {"method": "r²SCAN", "program": "our DFT code", "energy_above_hull_meV_per_atom": 8, "magnetic_order": "none"}, "notes_on_the_results": {"notes": ["Within 1.5 eV of the Fermi level the density of states, per eV and atom and averaged over about 0.1 eV, is highest (1.93) at +1.20 eV. Within 1.5 eV of the Fermi level it is lowest (0.45) at the lower end of that range."]}, "run_times": {"this_property": ["Our DFT code, r²SCAN single point with density of states, 2 runs (5 atoms, 6×6×6 k-mesh, 11×11×11 k-mesh for the density of states): 15 to 18 s each on 4 vCPUs (AMD EPYC).", "Of these, the runs added for the analysis of the shells (methods run: r²SCAN) used 60 vCPU-seconds.", "Of these, the runs added for the analysis of the Fermi level (methods run: r²SCAN) used 72 vCPU-seconds.", "A calculation may also rest on runs that weren't added for it."]}}